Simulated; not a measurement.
{"formula": "Cs2NaAsS4", "space_group": "C2/m", "property": "electric field gradients and quadrupole couplings", "method": {"name": "r²SCAN+rVV10", "program": "dft", "known_error": "In our tests on 74 crystals, 83 quadrupole couplings of various elements lay typically 10% from the measured ones, and within 25% four times in five, though small ones can be far off."}, "notes": ["The gradients are for atoms at rest. Vzz is the tensor's principal value of largest size. A coupling is the size of eQVzz/h, for the isotope's tabulated quadrupole moment Q (Stone, IAEA, INDC(NDS)-0833, 2021). A site's number counts its element's sites in the structure's order.", "The remaining notes are on the crystal's structure and ground state.", "The gap in r²SCAN+rVV10 is typically 20 to 30% too narrow, by our tests."], "caution": "Some of these results are doubtful; see the notes after them.", "values": {"sites": {"Cs1": {"Vzz_1e21_V_per_m2": 9.56, "asymmetry": 0.46, "isotope": "133Cs", "quadrupole_coupling_size_MHz": 0.793, "highest_NQR_line_MHz": 0.166}, "Cs2": {"Vzz_1e21_V_per_m2": 10.7, "asymmetry": 0.07, "isotope": "133Cs", "quadrupole_coupling_size_MHz": 0.887, "highest_NQR_line_MHz": 0.19}, "Na": {"Vzz_1e21_V_per_m2": -0.75, "asymmetry": 0.87, "isotope": "23Na", "quadrupole_coupling_size_MHz": 1.89, "highest_NQR_line_MHz": 1.06}, "As": {"Vzz_1e21_V_per_m2": -2.5, "asymmetry": 0.28, "Vzz_axis": "towards a neighbouring S", "isotope": "75As", "quadrupole_coupling_size_MHz": 18.8, "highest_NQR_line_MHz": 9.53}, "S1": {"Vzz_1e21_V_per_m2": 23.2, "asymmetry": 0.01, "isotope": "33S", "quadrupole_coupling_size_MHz": 38.9, "highest_NQR_line_MHz": 19.4}, "S2": {"Vzz_1e21_V_per_m2": 21.5, "asymmetry": 0.01, "isotope": "33S", "quadrupole_coupling_size_MHz": 36.0, "highest_NQR_line_MHz": 18.0}, "S3": {"Vzz_1e21_V_per_m2": 21.3, "asymmetry": 0.01, "isotope": "33S", "quadrupole_coupling_size_MHz": 35.8, "highest_NQR_line_MHz": 17.9}}}, "structure": {"cell": {"a": 12.715, "b": 7.121, "c": 11.745, "beta": 111.26}, "sites": [["Cs", "4i", 0.0278, 1, 0.3139], ["Cs", "4i", 0.3234, 1, 0.9054], ["Na", "4i", 0.3451, 1, 0.5678], ["As", "4i", 0.3121, 1, 0.2631], ["S", "4i", 0.165, 1, 0.0974], ["S", "4i", 0.4659, 1, 0.2222], ["S", "8j", 0.1884, 0.2531, 0.6269]], "relaxed_in": "r²SCAN+rVV10", "starting_structure": "a guess, made by putting other elements into another crystal's structure, and relaxing or resizing it with learned potentials"}, "ground_state": {"method": "r²SCAN+rVV10", "program": "dft", "energy_above_hull_meV_per_atom": 10, "magnetic_order": "none"}, "notes_on_the_results": {"notes": ["By Löwdin's projections, As's p orbital along the axis of Vzz holds 0.92 electrons, and the two across it 0.91 each on average. These counts move charge from anions to cations, so they compare only between sites with like neighbours, and to about 0.03 electron. In our tests an imbalance of under 0.2 electron followed the gradient poorly.", "Where the asymmetry is near 1, Vzz's sign and axis say little.", "The remaining notes are on the crystal's structure and ground state.", "The crystal's relaxation began in space group P-1 with 16 atoms in the primitive cell, and ended within 0.03 Å of the higher symmetry of space group C2/m."]}, "run_times": {"this_property": ["r²SCAN+rVV10 single point with electric field gradients (16 atoms, 90 k-points): 15 s on 16 vCPUs (Intel Xeon).", "r²SCAN+rVV10 single point (16 atoms, 90 k-points): 20 s on 16 vCPUs (Intel Xeon).", "Together these used 9.3 vCPU-minutes."]}}